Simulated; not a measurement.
{"formula": "Tl2NpF6", "space_group": "P4_2/mnm", "property": "Mössbauer parameters", "of": {"nucleus": "237Np"}, "method": {"name": "r²SCAN", "program": "dft", "known_error": "In our tests its isomer shifts missed 6 measured ones by 6 mm/s on average, of a range of 92."}, "notes": ["The parameters are for atoms at rest. They are calculated with harder PAW data than usual. Velocities are for the γ ray of 59.54 keV. They are calculated without the U, on the structure and in the magnetic order that r²SCAN+U gave. The coupling is eQVzz, for the ground level's tabulated quadrupole moment Q of +3886 mb (Stone, IAEA, INDC(NDS)-0833, 2021).", "The isomer shift is against NpAl₂, from the density at the nucleus by a straight line that is fitted to the measured shifts of 6 sites. So few sites, of which only one is in a metal, make the known error itself unsure. The one of Np(VI) was missed by 16 mm/s when it was left out of the fit. We haven't compared this nucleus's calculated couplings with measured ones.", "Spin–orbit coupling is left out, which can move the gradients at and beside Tl and Np. In our tests it moved some heavy elements' by next to nothing, and Bi's in Bi₂Se₃ by over half.", "The gradients are those of the magnetic state, whose order, uneven filling of the orbitals or slight distortion can give a site a gradient or an asymmetry that the structure's symmetry forbids.", "The remaining notes are on the crystal's structure and ground state.", "The ground state's moments on neptunium are the spins alone, without the orbital moments that spin–orbit coupling brings. The real moments on neptunium, and their order, may be quite different, or they may vanish.", "With spin–orbit coupling a gap in r²SCAN+U is usually too narrow, so it needn't be nearer the real one than the gap without.", "r²SCAN+U can choose the wrong magnetic order, or give one to a crystal that really has none."], "caution": "The crystal's structure or ground state is in some doubt; see the notes after the results.", "values": {"sites": {"Np": {"isomer_shift_mm_per_s": -6, "quadrupole_coupling_mm_per_s": null}}}, "structure": {"cell": {"a": 5.804, "c": 12.319}, "sites": [["Tl", "4e", 0, 0, 0.3363], ["Np", "2a", 0, 0, 0], ["F", "4f", 0.2668, 0.2668, 0], ["F", "8j", 0.3212, 0.3212, 0.3702]], "relaxed_in": "r²SCAN+U (U = 1 eV on Np)", "starting_structure": "a calculated one from the Alexandria database"}, "ground_state": {"method": "r²SCAN+U", "program": "dft", "energy_above_hull_meV_per_atom": 51, "magnetic_order": "ferromagnetic", "kind_of_order_is_decided_in_this_method": false}, "notes_on_the_results": {"notes": ["At Np the calculation gives a quadrupole coupling eQVzz of −34.47 mm/s, from Vzz = −17.6 along c and η = 0.68, with Vzz in 10²¹ V/m².", "No quadrupole coupling is given as a value, since the f shell may be partly filled, and this calculation can't be relied on for which of its orbitals are filled.", "No hyperfine field is given, since at Np it usually comes mostly from the 5f electrons' orbital moment, which needs spin–orbit coupling.", "The remaining notes are on the crystal's structure and ground state.", "Another structure of this formula, one from the Materials Project in space group Cmcm, lies 51 meV per atom below the crystal.", "The magnetic order is undecided, since the lowest states are too close to rank with confidence.", "The gap depends on the order: in r²SCAN+U and on the same k-points, another state, with opposed spins and no net moment, has a gap that is 0.11 eV wider.", "The electrons with a U may settle in several states, and this is the lowest that a search found in this cell."]}, "run_times": {"this_property": ["r²SCAN single point (18 atoms, 32 k-points, spin-polarised): 72 s on 4 vCPUs (Intel Xeon).", "r²SCAN single point (18 atoms, 100 k-points, spin-polarised): 34 s on 16 vCPUs (Intel Xeon).", "r²SCAN single point with electric field gradients (18 atoms, 100 k-points, spin-polarised, 800 eV cutoff): 69 s on 16 vCPUs (Intel Xeon).", "Together these used 32 vCPU-minutes."]}}